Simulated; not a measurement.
{"series": "dissociative adsorption, as the crystal changes (reaction: Al(CH₃)₃(g) → Al(CH₃)₂* + CH₃*; face: (110); cover of the other sites: H; site: two bonded surface atoms)", "what_changes": "the crystal", "about": "These values are gathered from the members' own records, and the series may have further members that aren't given here. A pair of members is compared in the methods that have both. The methods disagree on it if two put it in opposite orders, each by more than any stated margin, and it's otherwise too close to tell if one is within that margin. Signs are counted likewise. A percentage is null where the mean size is within the margin. Agreement between methods doesn't show that they're right.", "quantities": [{"quantity": "the barrier from the lowest earlier minimum on the surface to the saddle, in eV", "methods_and_checks": ["Plane-wave PAW DFT on slabs in the DFT code, with no zero-point terms. A learned potential proposed the structures, r²SCAN+rVV10 converged them, and any other method is a single point on those. This sort of step missed our check against measurements. Against 3 measured activation energies of hydrides' and HCl's sticking on Si(001) and Ge(001), with zero-point terms added and the lowest of our mechanisms for each, r²SCAN+rVV10 was off by 0.33 eV on average (98% of their mean size), and too low in each. On the same structures the error was 0.26 eV (77%) in HSE06-D3(BJ), 0.21 eV (62%) in rev-vdW-DF2, 0.19 eV (57%) in RPBE. An apparent activation energy of sticking is only a rough measure of the saddle's energy from the gas. RPBE has no dispersion term, so can put a state that dispersion binds, as it does a large adsorbed molecule, far too high. The methods' agreement is therefore also counted without it. A value “on a cluster” is a hybrid's on the slab, corrected to the named method on a cluster that is cut from it, and so isn't independent of that hybrid's."], "members": [{"member": "Ge, at two bonded surface atoms (bare Ge and bare Ge)", "note": "Its own record lists a doubt. Its saddle is very loose, or another motion's.", "r²SCAN+rVV10": 0.06, "HSE06-D3(BJ)": 0.05, "rev-vdW-DF2": 0.09, "RPBE": 0.15, "ωB97M-V on a cluster": 0.05}, {"member": "Si, at two bonded surface atoms (bare Si and bare Si)", "note": "Its own record lists a doubt. Its saddle is very loose, or another motion's.", "r²SCAN+rVV10": 0.02, "CCSD(T) on a cluster": 0.02, "HSE06-D3(BJ)": 0.0, "rev-vdW-DF2": 0.02, "RPBE": 0.05, "ωB97M-V on a cluster": 0.0}], "agreement": {"margin": 0.03, "all methods but RPBE and ωB97M-V on a cluster and CCSD(T) on a cluster": {"on_each_member's_sign": {"agree": 1, "disagree": 0, "too_close_to_tell": 1}, "on_each_pair's_order": {"agree": 1, "disagree": 0}}, "all methods": {"on_each_member's_sign": {"agree": 1, "disagree": 0, "too_close_to_tell": 1}, "on_each_pair's_order": {"agree": 1, "disagree": 0}}, "HSE06-D3(BJ) against r²SCAN+rVV10": {"on_each_member's_sign": {"agree": 1, "disagree": 0, "too_close_to_tell": 1}, "on_each_pair's_order": {"agree": 1, "disagree": 0}, "mean_difference": -0.015, "mean_absolute_difference_as_percent_of_the_mean_size": 37.5, "mean_absolute_difference_in_changes_between_members_as_percent_of_their_mean_size": 25.0}, "rev-vdW-DF2 against r²SCAN+rVV10": {"on_each_member's_sign": {"agree": 1, "disagree": 0, "too_close_to_tell": 1}, "on_each_pair's_order": {"agree": 1, "disagree": 0}, "mean_difference": 0.015, "mean_absolute_difference_as_percent_of_the_mean_size": 37.5, "mean_absolute_difference_in_changes_between_members_as_percent_of_their_mean_size": 75.0}, "RPBE against r²SCAN+rVV10": {"on_each_member's_sign": {"agree": 1, "disagree": 0, "too_close_to_tell": 1}, "on_each_pair's_order": {"agree": 1, "disagree": 0}, "mean_difference": 0.06, "mean_absolute_difference_as_percent_of_the_mean_size": 150.0, "mean_absolute_difference_in_changes_between_members_as_percent_of_their_mean_size": 150.0}, "ωB97M-V on a cluster against r²SCAN+rVV10": {"on_each_member's_sign": {"agree": 1, "disagree": 0, "too_close_to_tell": 1}, "on_each_pair's_order": {"agree": 1, "disagree": 0}, "mean_difference": -0.015, "mean_absolute_difference_as_percent_of_the_mean_size": 37.5, "mean_absolute_difference_in_changes_between_members_as_percent_of_their_mean_size": 25.0}}}, {"quantity": "the largest rise on the whole way from the reactants to the products, any desorption included, in eV", "methods_and_checks": ["Plane-wave PAW DFT on slabs in the DFT code, with no zero-point terms. A learned potential proposed the structures, r²SCAN+rVV10 converged them, and any other method is a single point on those. This sort of step missed our check against measurements. Against 3 measured activation energies of hydrides' and HCl's sticking on Si(001) and Ge(001), with zero-point terms added and the lowest of our mechanisms for each, r²SCAN+rVV10 was off by 0.33 eV on average (98% of their mean size), and too low in each. On the same structures the error was 0.26 eV (77%) in HSE06-D3(BJ), 0.21 eV (62%) in rev-vdW-DF2, 0.19 eV (57%) in RPBE. An apparent activation energy of sticking is only a rough measure of the saddle's energy from the gas. RPBE has no dispersion term, so can put a state that dispersion binds, as it does a large adsorbed molecule, far too high. The methods' agreement is therefore also counted without it. A value “on a cluster” is a hybrid's on the slab, corrected to the named method on a cluster that is cut from it, and so isn't independent of that hybrid's."], "members": [{"member": "Ge, at two bonded surface atoms (bare Ge and bare Ge)", "note": "Its own record lists a doubt. Its saddle is very loose, or another motion's.", "r²SCAN+rVV10": 0.06, "HSE06-D3(BJ)": 0.05, "rev-vdW-DF2": 0.09, "RPBE": 0.21, "ωB97M-V on a cluster": 0.05}, {"member": "Si, at two bonded surface atoms (bare Si and bare Si)", "note": "Its own record lists a doubt. Its saddle is very loose, or another motion's.", "r²SCAN+rVV10": 0.02, "CCSD(T) on a cluster": 0.02, "HSE06-D3(BJ)": 0.0, "rev-vdW-DF2": 0.02, "RPBE": 0.05, "ωB97M-V on a cluster": 0.0}], "agreement": {"margin": 0.03, "all methods but RPBE and ωB97M-V on a cluster and CCSD(T) on a cluster": {"on_each_member's_sign": {"agree": 1, "disagree": 0, "too_close_to_tell": 1}, "on_each_pair's_order": {"agree": 1, "disagree": 0}}, "all methods": {"on_each_member's_sign": {"agree": 1, "disagree": 0, "too_close_to_tell": 1}, "on_each_pair's_order": {"agree": 1, "disagree": 0}}, "HSE06-D3(BJ) against r²SCAN+rVV10": {"on_each_member's_sign": {"agree": 1, "disagree": 0, "too_close_to_tell": 1}, "on_each_pair's_order": {"agree": 1, "disagree": 0}, "mean_difference": -0.015, "mean_absolute_difference_as_percent_of_the_mean_size": 37.5, "mean_absolute_difference_in_changes_between_members_as_percent_of_their_mean_size": 25.0}, "rev-vdW-DF2 against r²SCAN+rVV10": {"on_each_member's_sign": {"agree": 1, "disagree": 0, "too_close_to_tell": 1}, "on_each_pair's_order": {"agree": 1, "disagree": 0}, "mean_difference": 0.015, "mean_absolute_difference_as_percent_of_the_mean_size": 37.5, "mean_absolute_difference_in_changes_between_members_as_percent_of_their_mean_size": 75.0}, "RPBE against r²SCAN+rVV10": {"on_each_member's_sign": {"agree": 1, "disagree": 0, "too_close_to_tell": 1}, "on_each_pair's_order": {"agree": 1, "disagree": 0}, "mean_difference": 0.09, "mean_absolute_difference_as_percent_of_the_mean_size": 225.0, "mean_absolute_difference_in_changes_between_members_as_percent_of_their_mean_size": 300.0}, "ωB97M-V on a cluster against r²SCAN+rVV10": {"on_each_member's_sign": {"agree": 1, "disagree": 0, "too_close_to_tell": 1}, "on_each_pair's_order": {"agree": 1, "disagree": 0}, "mean_difference": -0.015, "mean_absolute_difference_as_percent_of_the_mean_size": 37.5, "mean_absolute_difference_in_changes_between_members_as_percent_of_their_mean_size": 25.0}}}, {"quantity": "the saddle's energy from the gas, in eV", "methods_and_checks": ["Plane-wave PAW DFT on slabs in the DFT code, with no zero-point terms. A learned potential proposed the structures, r²SCAN+rVV10 converged them, and any other method is a single point on those. This sort of step missed our check against measurements. Against 3 measured activation energies of hydrides' and HCl's sticking on Si(001) and Ge(001), with zero-point terms added and the lowest of our mechanisms for each, r²SCAN+rVV10 was off by 0.33 eV on average (98% of their mean size), and too low in each. On the same structures the error was 0.26 eV (77%) in HSE06-D3(BJ), 0.21 eV (62%) in rev-vdW-DF2, 0.19 eV (57%) in RPBE. An apparent activation energy of sticking is only a rough measure of the saddle's energy from the gas. RPBE has no dispersion term, so can put a state that dispersion binds, as it does a large adsorbed molecule, far too high. The methods' agreement is therefore also counted without it. A value “on a cluster” is a hybrid's on the slab, corrected to the named method on a cluster that is cut from it, and so isn't independent of that hybrid's."], "members": [{"member": "Ge, at two bonded surface atoms (bare Ge and bare Ge)", "note": "Its own record lists a doubt. Its saddle is very loose, or another motion's.", "r²SCAN+rVV10": -0.67, "HSE06-D3(BJ)": -0.78, "rev-vdW-DF2": -0.49, "RPBE": 0.21, "ωB97M-V on a cluster": -0.72}, {"member": "Si, at two bonded surface atoms (bare Si and bare Si)", "note": "Its own record lists a doubt. Its saddle is very loose, or another motion's.", "r²SCAN+rVV10": -0.8, "CCSD(T) on a cluster": -0.77, "HSE06-D3(BJ)": -0.9, "rev-vdW-DF2": -0.73, "RPBE": 0.02, "ωB97M-V on a cluster": -0.83}], "agreement": {"margin": 0.03, "all methods but RPBE and ωB97M-V on a cluster and CCSD(T) on a cluster": {"on_each_member's_sign": {"agree": 2, "disagree": 0}, "on_each_pair's_order": {"agree": 1, "disagree": 0}}, "all methods": {"on_each_member's_sign": {"agree": 0, "disagree": 1, "too_close_to_tell": 1}, "on_each_pair's_order": {"agree": 1, "disagree": 0}}, "HSE06-D3(BJ) against r²SCAN+rVV10": {"on_each_member's_sign": {"agree": 2, "disagree": 0}, "on_each_pair's_order": {"agree": 1, "disagree": 0}, "mean_difference": -0.105, "mean_absolute_difference_as_percent_of_the_mean_size": 14.3, "mean_absolute_difference_in_changes_between_members_as_percent_of_their_mean_size": 7.7}, "rev-vdW-DF2 against r²SCAN+rVV10": {"on_each_member's_sign": {"agree": 2, "disagree": 0}, "on_each_pair's_order": {"agree": 1, "disagree": 0}, "mean_difference": 0.125, "mean_absolute_difference_as_percent_of_the_mean_size": 17.0, "mean_absolute_difference_in_changes_between_members_as_percent_of_their_mean_size": 84.6}, "RPBE against r²SCAN+rVV10": {"on_each_member's_sign": {"agree": 0, "disagree": 1, "too_close_to_tell": 1}, "on_each_pair's_order": {"agree": 1, "disagree": 0}, "mean_difference": 0.85, "mean_absolute_difference_as_percent_of_the_mean_size": 115.6, "mean_absolute_difference_in_changes_between_members_as_percent_of_their_mean_size": 46.2}, "ωB97M-V on a cluster against r²SCAN+rVV10": {"on_each_member's_sign": {"agree": 2, "disagree": 0}, "on_each_pair's_order": {"agree": 1, "disagree": 0}, "mean_difference": -0.04, "mean_absolute_difference_as_percent_of_the_mean_size": 5.4, "mean_absolute_difference_in_changes_between_members_as_percent_of_their_mean_size": 15.4}}}, {"quantity": "the adsorption energy, in eV", "methods_and_checks": ["Plane-wave PAW DFT on slabs in the DFT code, with no zero-point terms. A learned potential proposed the structures, r²SCAN+rVV10 converged them, and any other method is a single point on those. This sort of step missed our check against measurements. Against 3 measured activation energies of hydrides' and HCl's sticking on Si(001) and Ge(001), with zero-point terms added and the lowest of our mechanisms for each, r²SCAN+rVV10 was off by 0.33 eV on average (98% of their mean size), and too low in each. On the same structures the error was 0.26 eV (77%) in HSE06-D3(BJ), 0.21 eV (62%) in rev-vdW-DF2, 0.19 eV (57%) in RPBE. An apparent activation energy of sticking is only a rough measure of the saddle's energy from the gas. RPBE has no dispersion term, so can put a state that dispersion binds, as it does a large adsorbed molecule, far too high. The methods' agreement is therefore also counted without it. A value “on a cluster” is a hybrid's on the slab, corrected to the named method on a cluster that is cut from it, and so isn't independent of that hybrid's."], "members": [{"member": "Ge, at two bonded surface atoms (bare Ge and bare Ge)", "note": "Its own record lists a doubt.", "r²SCAN+rVV10": -0.73, "HSE06-D3(BJ)": -0.82, "rev-vdW-DF2": -0.58, "RPBE": 0.07, "ωB97M-V on a cluster": -0.77}, {"member": "Si, at two bonded surface atoms (bare Si and bare Si)", "note": "Its own record lists a doubt.", "r²SCAN+rVV10": -0.81, "CCSD(T) on a cluster": -0.79, "HSE06-D3(BJ)": -0.9, "rev-vdW-DF2": -0.75, "RPBE": -0.03, "ωB97M-V on a cluster": -0.83}], "agreement": {"margin": 0.03, "all methods but RPBE and ωB97M-V on a cluster and CCSD(T) on a cluster": {"on_each_member's_sign": {"agree": 2, "disagree": 0}, "on_each_pair's_order": {"agree": 1, "disagree": 0}}, "all methods": {"on_each_member's_sign": {"agree": 0, "disagree": 1, "too_close_to_tell": 1}, "on_each_pair's_order": {"agree": 1, "disagree": 0}}, "HSE06-D3(BJ) against r²SCAN+rVV10": {"on_each_member's_sign": {"agree": 2, "disagree": 0}, "on_each_pair's_order": {"agree": 1, "disagree": 0}, "mean_difference": -0.09, "mean_absolute_difference_as_percent_of_the_mean_size": 11.7, "mean_absolute_difference_in_changes_between_members_as_percent_of_their_mean_size": 0.0}, "rev-vdW-DF2 against r²SCAN+rVV10": {"on_each_member's_sign": {"agree": 2, "disagree": 0}, "on_each_pair's_order": {"agree": 1, "disagree": 0}, "mean_difference": 0.105, "mean_absolute_difference_as_percent_of_the_mean_size": 13.6, "mean_absolute_difference_in_changes_between_members_as_percent_of_their_mean_size": 112.5}, "RPBE against r²SCAN+rVV10": {"on_each_member's_sign": {"agree": 0, "disagree": 1, "too_close_to_tell": 1}, "on_each_pair's_order": {"agree": 1, "disagree": 0}, "mean_difference": 0.79, "mean_absolute_difference_as_percent_of_the_mean_size": 102.6, "mean_absolute_difference_in_changes_between_members_as_percent_of_their_mean_size": 25.0}, "ωB97M-V on a cluster against r²SCAN+rVV10": {"on_each_member's_sign": {"agree": 2, "disagree": 0}, "on_each_pair's_order": {"agree": 1, "disagree": 0}, "mean_difference": -0.03, "mean_absolute_difference_as_percent_of_the_mean_size": 3.9, "mean_absolute_difference_in_changes_between_members_as_percent_of_their_mean_size": 25.0}}}, {"quantity": "the reaction energy, in eV", "methods_and_checks": ["Plane-wave PAW DFT on slabs in the DFT code, with no zero-point terms. A learned potential proposed the structures, r²SCAN+rVV10 converged them, and any other method is a single point on those. This sort of step missed our check against measurements. Against 3 measured activation energies of hydrides' and HCl's sticking on Si(001) and Ge(001), with zero-point terms added and the lowest of our mechanisms for each, r²SCAN+rVV10 was off by 0.33 eV on average (98% of their mean size), and too low in each. On the same structures the error was 0.26 eV (77%) in HSE06-D3(BJ), 0.21 eV (62%) in rev-vdW-DF2, 0.19 eV (57%) in RPBE. An apparent activation energy of sticking is only a rough measure of the saddle's energy from the gas. RPBE has no dispersion term, so can put a state that dispersion binds, as it does a large adsorbed molecule, far too high. The methods' agreement is therefore also counted without it. A value “on a cluster” is a hybrid's on the slab, corrected to the named method on a cluster that is cut from it, and so isn't independent of that hybrid's."], "members": [{"member": "Ge, at two bonded surface atoms (bare Ge and bare Ge)", "note": "Its own record lists a doubt.", "r²SCAN+rVV10": -1.91, "HSE06-D3(BJ)": -2.1, "rev-vdW-DF2": -1.52, "RPBE": -0.75, "ωB97M-V on a cluster": -2.01}, {"member": "Si, at two bonded surface atoms (bare Si and bare Si)", "note": "Its own record lists a doubt.", "r²SCAN+rVV10": -2.67, "CCSD(T) on a cluster": -2.72, "HSE06-D3(BJ)": -2.81, "rev-vdW-DF2": -2.45, "RPBE": -1.62, "ωB97M-V on a cluster": -2.68}], "agreement": {"margin": 0.03, "all methods but RPBE and ωB97M-V on a cluster and CCSD(T) on a cluster": {"on_each_member's_sign": {"agree": 2, "disagree": 0}, "on_each_pair's_order": {"agree": 1, "disagree": 0}}, "all methods": {"on_each_member's_sign": {"agree": 2, "disagree": 0}, "on_each_pair's_order": {"agree": 1, "disagree": 0}}, "HSE06-D3(BJ) against r²SCAN+rVV10": {"on_each_member's_sign": {"agree": 2, "disagree": 0}, "on_each_pair's_order": {"agree": 1, "disagree": 0}, "mean_difference": -0.165, "mean_absolute_difference_as_percent_of_the_mean_size": 7.2, "mean_absolute_difference_in_changes_between_members_as_percent_of_their_mean_size": 6.6}, "rev-vdW-DF2 against r²SCAN+rVV10": {"on_each_member's_sign": {"agree": 2, "disagree": 0}, "on_each_pair's_order": {"agree": 1, "disagree": 0}, "mean_difference": 0.305, "mean_absolute_difference_as_percent_of_the_mean_size": 13.3, "mean_absolute_difference_in_changes_between_members_as_percent_of_their_mean_size": 22.4}, "RPBE against r²SCAN+rVV10": {"on_each_member's_sign": {"agree": 2, "disagree": 0}, "on_each_pair's_order": {"agree": 1, "disagree": 0}, "mean_difference": 1.1, "mean_absolute_difference_as_percent_of_the_mean_size": 48.3, "mean_absolute_difference_in_changes_between_members_as_percent_of_their_mean_size": 14.5}, "ωB97M-V on a cluster against r²SCAN+rVV10": {"on_each_member's_sign": {"agree": 2, "disagree": 0}, "on_each_pair's_order": {"agree": 1, "disagree": 0}, "mean_difference": -0.055, "mean_absolute_difference_as_percent_of_the_mean_size": 2.4, "mean_absolute_difference_in_changes_between_members_as_percent_of_their_mean_size": 11.8}}}]}